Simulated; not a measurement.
{"formula": "Ce7Ni3", "space_group": "P6_3mc", "property": "relaxed structure and ground state", "method": {"name": "rVV10", "program": "VASP 6.6.1", "in_general": "The crystal is relaxed with density functional theory in VASP, a plane-wave PAW code, using rVV10, a nonlocal van der Waals functional, with spin. DFT starts from a learned potential's guess (PET-MAD or PET-OMat) where that lies near the starting structure, and from the starting structure too where the guess goes far. A few collinear magnetic orders are tried wherever a moment survives, and the relaxation keeps the starting symmetry unless such an order lowers it. All this is at 0 K, for perfectly ordered crystals, without zero-point energy, spin–orbit coupling or a Hubbard U. VASP gives the energies, forces and stresses, and our own optimiser moves the atoms and the cell, with the stress corrected for the finite cutoff.", "caveats": ["A partly filled f shell can have several states, which VASP didn't search, so this one may not be the lowest. We haven't tested this functional against measurements on such crystals."]}, "notes": ["Ce's 4f electrons are in the valence. Functionals often place such levels poorly, and we haven't tested rVV10 on them.", "A partly filled f shell can have several states, which VASP didn't search, so this one may not be the lowest. We haven't tested this functional against measurements on such crystals."], "structure": {"cell": {"a": 9.692, "c": 6.07}, "sites": [["Ce", "2b", "1/3", "2/3", 0], ["Ce", "6c", 0.1283, 0.8717, 0.1783], ["Ce", "6c", 0.4589, 0.5411, 0.466], ["Ni", "6c", 0.187, 0.813, 0.733]], "relaxed_in": "rVV10", "starting_structure": "a measured one from the Crystallography Open Database", "before_relaxation": {"space_group": "P6_3mc", "cell": {"a": 9.92, "c": 6.33}, "sites": [["Ce", "2b", "1/3", "2/3", 0], ["Ce", "6c", 0.125, 0.875, 0.2112], ["Ce", "6c", 0.4609, 0.5391, 0.5123], ["Ni", "6c", 0.1882, 0.8118, 0.7608]]}}, "values": {"volume_Å3_per_atom": 24.69, "density_g_per_cm3": 7.78, "formation_energy_eV_per_atom": -0.187, "band_gap_eV": 0.0, "magnetic_order": "ferromagnetic", "net_spin_moment_μB_per_formula_unit": 1.9, "largest_atomic_spin_moment_μB": 0.33}, "measured": ["Measured at an unlisted temperature: a = 9.920 Å and c = 6.330 Å (Roof et al., Acta Crystallographica 14, 1084, 1961; COD 2310310). The relaxed volume is 8.5% smaller. In the measured cell, the relaxed fractional coordinates put every atom within 0.21 Å of its measured place."], "notes_on_the_results": {"notes": ["Relaxed Ce₇Ni₃: space group P6_3mc, 20 atoms in the primitive cell, 24.69 Å³ per atom, 7.78 g/cm³", "Neighbours: Ce1 has 3 Ni at 2.94 Å and 12 Ce at 3.49 to 3.87 Å. Ce2 has 4 Ni (2 at 2.80, 1 at 2.88 and 1 at 3.51 Å) and 11 Ce at 3.48 to 3.73 Å. Ce3 has 4 Ni (2 at 2.82 and 2 at 3.41 Å, the nearest two 98° apart) and 11 Ce at 3.33 to 3.87 Å. Ni has 9 Ce (6 at 2.80 to 2.94 and 3 at 3.41 to 3.51 Å).", "DFT ends in this structure both from the starting structure and from a learned potential's guess.", "Formation energy: −0.187 eV per atom, from fcc Ce (space group Fm-3m) and ferromagnetic fcc Ni (space group Fm-3m).", "Magnetism: undecided, since no order with opposed spins converged. The results here are for parallel spins, which make it ferromagnetic, with a net moment of 1.90 μB per formula unit (μ₀M = 0.090 T). The moments within atomic spheres, whose radii are about 0.4 of each atom's shortest bond and so grow with it, are Ce1 0.15, Ce2 0.15, Ce3 0.33 μB.", "No other order converged.", "Band gap (rVV10): none, so it is a metal. The density of states at the Fermi level, averaged over about 0.1 eV, is 2.98 per eV per atom. Its spin polarisation is 26%, in favour of the majority spin."]}, "run_times": {"this_calculation": ["VASP, rVV10 single point, 8 runs: from 9.3 min (20 atoms, 96 k-points, light settings) to 7.5 h (40 atoms, 48 k-points, spin-polarised, light settings) on 32 vCPUs, summing to 11 h.", "The learned potential PET-OMat, finite-difference Hessian to precondition DFT's relaxation, 4 runs (20 atoms): 9 to 14 s each on 4 vCPUs, summing to 46 s.", "VASP, rVV10 relaxation, with its SCF unconverged, 4 runs (20 atoms, spin-polarised): from 2.4 h (36 k-points) to 5.8 h (112 k-points) on 32 vCPUs, summing to 16 h.", "VASP, check of an input that wasn't run, unfinished, 5 runs: 1 to 3 s each on 32 vCPUs, summing to 10 s.", "VASP, rVV10 relaxation, 4 runs (20 atoms, spin-polarised): from 2.7 h (80 k-points, 4 steps) to 5.2 h (36 k-points, 6 steps) on 32 vCPUs (AMD EPYC), summing to 17 h.", "VASP, rVV10 single point, with its SCF unconverged, 2 runs (20 atoms, 96 k-points, spin-polarised, light settings): 1.9 to 2.7 h each on 32 vCPUs (AMD EPYC).", "VASP, rVV10 single point, unfinished (40 atoms, 36 k-points, spin-polarised, light settings): 10 h on 32 vCPUs (AMD EPYC).", "VASP, rVV10 single point with band energies (20 atoms, 112 k-points, bands at 47 k-points, spin-polarised): 53 min on 32 vCPUs (AMD EPYC).", "Together these used 1899 vCPU-hours."]}}